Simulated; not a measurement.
{"formula": "V4RuIr3", "space_group": "Pmc2_1", "property": "Bader charges", "method": {"name": "r²SCAN, with Bader's analysis of the density", "program": "our DFT code", "known_error": "In our tests on over 100 crystals, our DFT code's and VASP's mean charges of an element differed by 0.01 e in the median, and by about 0.3 e at most, in perchlorates, where our DFT code's match a calculation with all the electrons."}, "notes": ["Sites are numbered by element in the order of the structure's list, and are given only where an element's atoms differ by 0.05 e or more.", "A Bader charge is not an oxidation state: in a salt it's usually smaller, and in an alloy it also counts how the atoms share the space.", "Our own script averages the atoms' charges, and gives any maximum of the density on a bond between two like atoms of a non-metal or metalloid to those atoms.", "Electrons between the atoms, as in an electride, count as an atom's unless the density has a maximum there.", "The values leave out spin–orbit coupling.", "The remaining notes are on the crystal's structure and ground state.", "r²SCAN can give a metal moments that are too large, or that the real one lacks, and can choose the wrong order."], "caution": "The crystal's structure or ground state is in some doubt; see the notes after the results.", "values": {"mean_charges_e": {"V": 1.19, "Ru": -0.79, "Ir": -1.33}, "charges_of_unlike_sites_e": {"Ir1": -1.41, "Ir2": -1.34, "Ir3": -1.23}, "mean_basin_volumes_Å3": {"V": 9.0, "Ru": 16.5, "Ir": 18.8}}, "structure": {"cell": {"a": 5.625, "b": 4.432, "c": 8.734}, "sites": [["V", "4c", 0.2473, 0.0695, 0], ["V", "4c", 0.2475, 0.4352, 0.2121], ["Ru", "2a", 0, 0.0681, 0.7463], ["Ir", "2a", 0, 0.4262, 0.4645], ["Ir", "2b", 0.5, 0.0705, 0.7466], ["Ir", "2b", 0.5, 0.4246, 0.4641]], "relaxed_in": "r²SCAN", "starting_structure": "a calculated one from the Alexandria database"}, "ground_state": {"method": "r²SCAN", "program": "our DFT code", "energy_above_hull_meV_per_atom": 0, "magnetic_order": "antiferromagnetic"}, "notes_on_the_results": {"notes": ["The remaining notes are on the crystal's structure and ground state.", "The crystal's relaxation began in space group Pmma with 16 atoms in the primitive cell, and didn't keep that symmetry.", "The pattern of the opposed spins is in doubt, since the order that was lowest in rougher runs seems to lack a change of structure by which the ground state gained."]}, "run_times": {"this_property": ["Our DFT code, r²SCAN single point with Bader charges (32 atoms, 192 k-points, spin-polarised): 2.6 min on 16 vCPUs (AMD EPYC)."]}}